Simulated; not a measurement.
{"formula": "MgRh2Bi4", "space_group": "R-3m", "property": "optical response and colour of a metal", "method": {"name": "r²SCAN+rVV10", "program": "dft", "known_error": "In our tests on 21 metals, its reflectance near 633 nm missed the measured one by 4 percentage points in the median, but by 19 to 28 in copper, TiN and AuAl₂, and in an earlier test by 38 in VN."}, "notes": ["The spectrum is that of independent particles, without local fields or spin–orbit coupling. The free electrons' damping isn't calculated, but taken as 0.1 eV. The transitions between bands are smeared by 0.1 eV, and their lifetimes, which would smooth peaks and dips, are left out.", "A reflectance is a flat surface's at normal incidence, and the colour is that of its mirror reflection in daylight. They and ε are means over polarisations. The film is free-standing and has that mean ε, and the sunlight is AM1.5G. The sphere is far smaller than the wavelength, and a value for a range is a mean over photon energy.", "The lowest plasmon is taken as the first energy at which ε₁ rises through zero with an ε₂ under 2, or under 5 if that zero is sharp. The strongest peak of energy loss can lie far higher. Over 8 eV ε₁ often grazes zero, so the plasmon can be many eV wide, and another zero could have counted. Its energy hasn't been tested against measurement."], "structure": {"cell": {"a": 4.509, "c": 28.694}, "sites": [["Mg", "3a", 0, 0, 0], ["Rh", "6c", 0, 0, 0.0948], ["Bi", "6c", 0, 0, 0.2028], ["Bi", "6c", 0, 0, 0.3883]], "relaxed_in": "r²SCAN+rVV10", "starting_structure": "a calculated one from the Alexandria database"}, "values": {"unscreened_plasma_energy_of_free_electrons_eV": 4.25, "least_unscreened_plasma_energy_over_polarisations_eV": 3.13, "polarisation_of_plasmon_and_onset": "across c", "lowest_plasmon_eV": 15.47, "interband_onset_eV": null, "reflectance_percent": {"450 nm": 53, "550 nm": 55, "633 nm": 62, "650 nm": 62}, "permittivity_at_633_nm": {"ε1": -7.0, "ε2": 20}, "interband_ε2": {"0.5 eV": 48, "0.75 eV": 53, "1 eV": 43, "1.25 eV": 38, "1.5 eV": 32, "2 eV": 19, "3 eV": 13, "5 eV": 8.3}, "plasmonic_quality_−ε1/ε2_at_633_nm": 0.34, "colour_CIELAB": {"L*": 80, "a*": 3, "b*": 4, "C*": 5}, "sunlight_absorbed_by_an_opaque_piece_percent": 38, "daylight_through_a_10_nm_film_percent": 25, "width_of_hyperbolic_range_eV": 0.0, "absorption_of_a_small_sphere_in_water_um2_per_um3": {"400 to 700 nm": 16, "700 to 1350 nm": 4.1}, "mean_interband_ε2_from_800_to_2500_nm": 44}, "ground_state": {"method": "r²SCAN+rVV10", "program": "dft", "energy_above_hull_meV_per_atom": 54, "magnetic_order": "none"}, "notes_on_the_results": {"notes": ["The free electrons' plasma energy is 4.25 eV (4.7 across c and 3.1 along c). The plasmon is given for light polarised across c, where the crystal conducts best. With the transitions between bands, the lowest plasmon lies at 15.47 eV, where that polarisation's ε₁ rises through zero and ε₂, with the free electrons' part, is 0.78.", "Up to 8 eV, the mean ε₂ of the transitions between bands has a local peak of 54 at 0.8 eV. For light polarised across c, the ε₂ of the transitions between bands is already over 1 at 0.3 eV, the lowest energy that is looked at, so no onset is given. A clear window, in which it stays under 1 just above the plasmon, is looked for only where the plasmon lies under 5 eV.", "At 633 nm, depending on the polarisation, it reflects 64% across c and 57% along c, a contrast of 7 points.", "The absorption of a small sphere of it in water has no strong, clear peak between 0.5 and 5 eV, but rises to 65 μm² per μm³ by 5 eV. The sphere's plasmon needs ε₁ near −3.5 and a small ε₂.", "From 0.49 eV to 1.41 eV, ε₁ is negative for one polarisation and positive for another, and that is the widest of several such stretches. But to count as hyperbolic it has to be larger in size than ε₂ in both, and no such range is 0.05 eV wide. Within that stretch it comes nearest at 1.00 eV, where ε is −18 + 48i across c and 17 + 36i along c."]}, "run_times": {"this_property": ["r²SCAN+rVV10 single point with independent-particle optics (7 atoms, 432 k-points, 111 bands, k·p interpolation between the k-points): 74 s on 4 vCPUs (AMD EPYC)."]}}